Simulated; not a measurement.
{"formula": "CaAu2ZnGa2", "space_group": "P-3m1", "property": "Mössbauer parameters", "of": {"nucleus": "197Au"}, "method": {"name": "r²SCAN", "program": "dft", "known_error": "Those of linear gold(I) were 11 to 38% too small, and those of square-planar gold(III) up to 1.9 mm/s off, most of all where the measured one is near zero."}, "notes": ["Spin–orbit coupling is left out, which can move the gradients at and beside Au. In our tests it moved some heavy elements' by next to nothing, and Bi's in Bi₂Se₃ by over half.", "The line was fitted to shifts from −1.47 to +2.45 mm/s, so one outside that range may be further off."], "values": {"sites": {"Au": {"isomer_shift_mm_per_s": null, "quadrupole_splitting_mm_per_s": 1.45, "Vzz_1e21_V_per_m2": 13.7, "asymmetry": 0, "Vzz_axis": "along c"}}}, "structure": {"cell": {"a": 4.379, "c": 7.021}, "sites": [["Ca", "1a", 0, 0, 0], ["Au", "2d", "1/3", "2/3", 0.3089], ["Zn", "1b", 0, 0, 0.5], ["Ga", "2d", "1/3", "2/3", 0.7155]], "relaxed_in": "r²SCAN", "starting_structure": "a calculated one from the Alexandria database"}, "ground_state": {"method": "r²SCAN", "program": "dft", "energy_above_hull_meV_per_atom": 47, "magnetic_order": "none"}, "notes_on_the_results": {"notes": ["The parameters are for atoms at rest. Velocities are for the γ ray of 77.3 keV. The splitting has the sign of eQVzz, for the ground level's tabulated quadrupole moment Q of +547 mb (Stone, IAEA, INDC(NDS)-0833, 2021).", "At Au the isomer shift comes out as +4.54 mm/s.", "By Löwdin's projections in the DFT code, Au's d orbitals hold 9.61 electrons, and dxy + dx²−y² − (dxz + dyz)/2 − dz² is −0.05, with z along the axis of Vzz. These counts move charge from anions to cations, so they compare only between sites with like neighbours, and to about 0.03 electron. A positive imbalance makes Vzz more positive, but uneven p orbitals, which aren't counted, often outweigh it.", "The isomer shift is against a source in Pt, from the density at the nucleus by a straight line that is fitted to the measured shifts of 12 sites. It misses those by nearly a fifth of their range, so the shift isn't given as a value."]}, "run_times": {"this_property": ["r²SCAN single point with electric field gradients (6 atoms, 3,600 k-points): 78 s on 4 vCPUs (Intel Xeon).", "r²SCAN single point with electric field gradients on a coarser k-mesh as a check (6 atoms, 1,944 k-points): 31 s on 4 vCPUs (Intel Xeon).", "r²SCAN single point (6 atoms, 847 k-points): 23 s on 4 vCPUs (Intel Xeon).", "Together these used 8.8 vCPU-minutes."]}}